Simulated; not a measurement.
{"formula": "ZnGaAlO4", "space_group": "Imma", "property": "vacancy", "of": {"defect": "Ga vacancy", "charge": 0}, "method": {"name": "r²SCAN supercell, relaxed in a fixed cell", "program": "dft", "known_error": "In 25 pure metals the vacancy's energy was 0.3 eV from the measured one on average and up to 1.1 eV off, and five vacancies other than O's in compounds with a gap were 0.2 to 1.1 eV too low; no alloy or metallic compound was checked, and of magnetic compounds only two oxides, whose O vacancies were 0.3 and 0.9 eV too high."}, "notes": ["It is in a supercell of 84 atoms that repeats every 10.0 Å.", "In the compound the chemical potential of Ga is at most its element's, and wherever it is lower, the vacancy costs less by as much.", "Only the neutral defect was calculated, though in a crystal with a gap a charged one may cost less.", "The remaining notes are on the crystal's structure and ground state.", "The gap in r²SCAN is typically 20 to 30% too narrow, by our tests."], "caution": "Some of these results are doubtful; see the notes after them.", "values": {"formation_energy_with_its_atom_put_in_its_element_eV": 9.67, "the_same_with_no_atom_moved_eV": 10.33, "element_as": "α-Ga (space group Cmce)", "change_of_net_moment_muB": 3.0}, "structure": {"cell": {"a": 5.76, "b": 5.835, "c": 8.22}, "sites": [["Zn", "4e", 0, 0.25, 0.6266], ["Ga", "4a", 0, 0, 0], ["Al", "4c", 0.25, 0.25, 0.25], ["O", "8h", 0, 0.0309, 0.2414], ["O", "8i", 0.2298, 0.25, 0.0176]], "relaxed_in": "r²SCAN", "starting_structure": "a calculated one from the Alexandria database"}, "ground_state": {"method": "r²SCAN", "program": "dft", "energy_above_hull_meV_per_atom": 8, "magnetic_order": "none"}, "notes_on_the_results": {"notes": ["Relaxing moves the nearest atoms: 6 O by 0.13 Å outwards on average.", "The crystal's gap in r²SCAN is 3.93 eV, and the vacancy leaves 1.0 electrons in it, about 0.3 eV above the valence band, and 3.0 empty states in it, about 0.6 eV above the valence band. Further filled levels lie up to about 0.2 eV above the valence band.", "Many real oxides, nitrides and halides trap a hole on one or two anions beside a cation's vacancy, and a functional without exact exchange tends to spread it. So such a vacancy's empty levels may lie much deeper in the gap, and nothing here shows that it is a shallow acceptor.", "A learned potential (PET-OMat) gave DFT its first guess. It also pushed the atoms around this vacancy to look for other minima, and the lowest that it reached in that way led DFT to a higher form. Four further starting structures for DFT had a new bond between two of the vacancy's anions. Those gave no clearly lower form. Also relaxed: the same site from a pushed guess, 0.64 eV higher (its largest move is O's 0.83 Å, its shortest new contact is O–O at 1.34 Å and its highest filled level lies about 0.7 eV above the valence band); the same site from a starting structure with bonded anions, 0.75 eV higher (its largest move is O's 0.96 Å, its shortest new contact is O–O at 1.34 Å and its highest filled level lies about 0.6 eV above the valence band)."]}, "run_times": {"this_property": ["The learned potential PET-OMat, relaxations of a supercell with a vacancy (83 atoms, 1 defect position): 50 s on 16 vCPUs (Intel Xeon).", "r²SCAN relaxation in a fixed cell, 13 runs (8 k-points): from 22 s (84 atoms, 5 steps) to 99 s (83 atoms, spin-polarised, 8 steps) on 16 vCPUs (AMD EPYC), summing to 13 min.", "r²SCAN single point, 20 runs (83 atoms, spin-polarised): from 25 s to 1.7 min (both of those: 8 k-points) on 16 vCPUs (AMD EPYC), summing to 17 min.", "r²SCAN single point, 2 runs (14 atoms): 6 s (162 k-points) and 8 s (48 k-points) on 4 vCPUs.", "Together these used 8.2 vCPU-hours.", "Its runs, timed or not, include those on the perfect crystal, but not any shared ones behind its element's energy."]}}